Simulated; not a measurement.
{"formula": "Mn2PuO6", "space_group": "Pnnm", "property": "magnetic ground state among collinear orders", "method": {"name": "r²SCAN+U (U = 1.7 eV on Mn)", "program": "dft", "known_error": "On oxides and halides with a U in our tests, it told rightly whether a magnet has a net moment or is an antiferromagnet in 158 of 184, missed measured ordered moments by 0.3 μB on average, and gave an order to 10 of 11 that really have none."}, "notes": ["The moments are spins alone, and a site's is that within a sphere whose radius is about 0.4 of its atom's shortest bond.", "A label such as O1 counts that element's sites, in the structure's order.", "The values with spin–orbit coupling rest on a further run, with no atom moved and the spins started along c. All the others leave it out. A small change in an actinide's spin doesn't show that the coupling matters little.", "A partly filled 5f shell has several states in r²SCAN, and a calculation can end in one that is up to 0.1 eV per atom above the lowest, with another gap and another ranking of the magnetic orders.", "The moments on plutonium are the spins alone, without the orbital moment, which opposes the spin and is usually as large or larger. The real moments on plutonium, and their order, may be quite different, or they may vanish.", "The fillings of the 5f orbitals in these states weren't compared, so some of the difference between them may not be a coupling of the spins.", "r²SCAN puts the filled 5f levels of plutonium too high and the empty ones too low, so the real gap may be much wider than r²SCAN's, as it was by 1.5 to 2 eV in our tests of three dioxides."], "caution": "Some of these results are doubtful; see the notes after them.", "structure": {"cell": {"a": 4.719, "b": 5.092, "c": 9.195}, "sites": [["Mn", "4e", 0, 0, 0.2002], ["Pu", "2c", 0, 0.5, 0], ["O", "4g", 0.2038, 0.1864, 0], ["O", "8h", 0.2282, 0.6942, 0.1754]], "relaxed_in": "r²SCAN+U (U = 1.7 eV on Mn)", "starting_structure": "a calculated one from the Alexandria database"}, "values": {"magnetic_order": "ferromagnetic", "kind_of_order_is_decided_in_this_method": true, "net_moment_μB_per_formula_unit": 10.0, "magnetisation_T": 1.05, "site_moments_μB": {"Mn": 3.37, "Pu": 2.04, "O1": -0.11, "O2": -0.08}, "with_spin_orbit": {"sizes_of_spin_moments_μB": {"Mn": 3.38, "Pu": 1.87}, "net_spin_moment_μB_per_formula_unit": 9.89}, "without_it_on_the_same_k_points": {"sizes_of_spin_moments_μB": {"Mn": 3.37, "Pu": 2.04}, "net_spin_moment_μB_per_formula_unit": 10.0}, "list_of_orders": [{"order": "parallel spins", "energy_meV_per_magnetic_atom": 0}, {"order": "spins opposed in half of the Mn–Pu pairs at 3.14 Å, none of the Mn–Mn pairs at 3.59 Å and none of the Pu–Pu pairs at 5.76 Å", "energy_meV_per_magnetic_atom": 32}, {"order": "spins opposed in half of the Mn–Pu pairs at 3.14 Å, none of the Mn–Mn pairs at 3.59 Å and all of the Pu–Pu pairs at 5.76 Å", "energy_meV_per_magnetic_atom": 32}, {"order": "Mn opposed to Pu (spins opposed in all of the Mn–Pu pairs at 3.14 Å, none of the Mn–Mn pairs at 3.59 Å and none of the Pu–Pu pairs at 5.76 Å)", "energy_meV_per_magnetic_atom": 62}]}, "ground_state": {"method": "r²SCAN+U", "program": "dft", "energy_above_hull_meV_per_atom": 171}, "notes_on_the_results": {"notes": ["By their coarse meshes of k-points, the list's energies can be several meV off.", "This is the lowest state found from 19 collinear starts. The list's distances and energies, per Mn or Pu atom, are from rougher runs with fewer k-points, on the structure relaxed from parallel spins. With the two compared states relaxed and with the full k-points, the best other state (spins opposed in none of the Mn–Pu pairs at 3.14 Å, half of Mn–Mn at 3.59 Å and half of Pu–Pu at 5.76 Å) lies 23 meV per Mn or Pu atom higher. The list leaves out further states, from +33 up.", "The best other state, which lay at +33 meV per Mn or Pu atom in the rougher runs, has relaxed into a structure that differs from the ground state's by a strain of up to 2.3% and shifts of up to 0.21 Å. A start with parallel spins that is relaxed from there reaches no clearly lower form.", "The electrons with a U may settle in several states, and this is the lowest that a search found in this cell."]}}